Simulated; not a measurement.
{"material": "amorphous C₆₆Si₃₄ at 2.610 g/cm³", "nominal_atomic_percent": {"C": 66.0, "Si": 34.0}, "how_its_cells_were_made": "Learned potentials (NEPs) cooled 6 melts of about 100 atoms (starting temperature 3700 to 4300 K) at 8.4 to 33 K/ps, at the stated density. Of several coolings of each, the amorphous one of lowest energy was annealed by the learned potential PET-MAD. The amorphous ones were 4 from NEP89 and 1 from the NEP fitted to PBEsol. VASP, in r²SCAN+rVV10 without spin, then relaxed each glass's atoms at 0 K. Springs hindered gas molecules from forming while it was hot. The density is an input. So fast a quench leaves far more dangling bonds than a real film has, and the composition may really crystallise or unmix.", "remarks": ["Some of these results are doubtful; see the notes after them."], "cell": "Number 2 of 5. One cell's values scatter about the glass's.", "atoms_in_the_cell": {"C": 66, "Si": 34}, "structure": {"method": "A learned potential's quench, last relaxed in r²SCAN+rVV10 by our DFT code.", "cubic_cell_side_angstrom": 10.36, "positions_angstrom": {"C": [[4.69, 0.94, 4.26], [4.41, 3.77, 4.93], [5.51, 1.13, 3.15], [8.86, 0.19, 4.6], [8.28, 2.6, 0.51], [5.95, 0.6, 9.85], [5.13, 0.98, 1.79], [2.62, 1.04, 1.39], [0.17, 6.84, 8.56], [4.84, 6.02, 6.71], [1.7, 6.77, 2.48], [9.0, 2.3, 3.2], [5.88, 8.77, 0.61], [9.5, 1.43, 4.32], [8.08, 4.35, 7.29], [0.36, 0.94, 0.42], [7.2, 4.44, 6.11], [5.64, 5.36, 9.44], [6.15, 1.16, 0.85], [0.52, 9.97, 7.56], [2.64, 4.9, 8.29], [9.75, 0.04, 10.2], [7.37, 4.75, 4.78], [3.33, 2.79, 5.13], [2.53, 2.42, 0.66], [1.9, 5.34, 5.46], [6.34, 8.31, 7.85], [3.38, 1.53, 4.64], [8.33, 8.32, 10.28], [5.57, 9.62, 9.78], [1.64, 3.89, 7.91], [3.73, 9.19, 1.92], [4.31, 4.05, 1.31], [0.56, 3.44, 8.83], [7.72, 1.77, 2.65], [1.53, 3.34, 1.47], [6.46, 9.73, 5.14], [1.1, 0.55, 6.45], [9.37, 9.27, 0.53], [1.24, 9.5, 3.71], [1.29, 0.43, 1.43], [5.29, 6.88, 5.47], [9.91, 7.78, 5.87], [3.74, 3.32, 0.3], [4.53, 4.45, 3.75], [7.1, 8.22, 0.84], [0.71, 9.85, 2.32], [5.1, 8.8, 8.59], [3.7, 4.06, 2.6], [3.77, 0.3, 1.64], [7.41, 0.18, 4.48], [8.53, 7.61, 6.67], [10.15, 5.3, 3.75], [4.56, 6.89, 1.55], [3.95, 9.66, 5.74], [7.36, 1.87, 1.29], [7.92, 2.96, 9.51], [5.12, 10.26, 5.11], [9.28, 8.16, 2.84], [2.3, 3.88, 2.62], [9.88, 9.13, 1.88], [9.62, 5.61, 0.88], [4.73, 8.32, 1.42], [5.11, 2.96, 7.81], [2.55, 7.78, 6.86], [6.88, 1.09, 3.5]], "Si": [[8.04, 8.73, 8.31], [9.32, 0.3, 8.38], [5.93, 5.81, 4.01], [3.64, 9.21, 7.52], [2.26, 0.13, 5.07], [10.0, 2.41, 1.5], [5.56, 5.46, 0.93], [2.82, 6.7, 1.07], [2.13, 0.49, 8.03], [1.75, 6.15, 9.4], [8.66, 4.24, 3.58], [1.64, 5.23, 3.63], [9.2, 2.78, 8.0], [3.7, 7.93, 5.19], [0.65, 4.54, 0.19], [4.27, 4.01, 9.02], [6.34, 2.04, 8.71], [0.1, 5.96, 5.45], [5.41, 4.18, 6.49], [7.41, 4.76, 9.02], [2.56, 8.27, 3.18], [6.72, 8.09, 6.05], [1.43, 1.94, 9.58], [9.91, 8.96, 4.47], [3.0, 6.0, 6.82], [9.18, 5.88, 7.26], [7.89, 5.17, 1.64], [0.74, 8.15, 7.26], [9.09, 6.63, 9.8], [5.39, 6.82, 8.35], [10.2, 6.56, 2.41], [0.07, 2.01, 5.83], [7.52, 7.34, 2.5], [1.78, 3.53, 6.01]]}}, "density": {"method": "It's an input.", "g_per_cm3": 2.61}, "pressure": {"method": "The static pressure at that density, in r²SCAN+rVV10 by our DFT code.", "known_error": "It was within 1.5 GPa of VASP's in 19 films. It depends on the quench, and isn't a prediction of a deposited film's stress.", "gpa": -1.7}, "thermal_conductivity": {"method": "Calculated by the harmonic theory of Allen and Feldman, in r²SCAN+rVV10 without spin, by our plane-wave PAW DFT code. That relaxed the cell's atoms again at its volume, to 0.003 eV/Å, and found its force constants by perturbation theory, at 500 eV and the k-point (¼, ¼, ¼). They were interpolated to 4×4×4 wavevectors. The long-ranged forces of the Born charges are left out in this cell, where the filled and empty levels at that k-point, which may be a defect's, lie within 0.5 eV, and the levels there are smeared by 0.05 eV. A mode's diffusivity sums its couplings to the others by the heat flux, and we gave that sum's delta function a Gaussian's standard deviation of 1.9 meV, which is four spacings of the lower half of the modes. The modes have Bose–Einstein statistics, and the structure is frozen at every temperature. Anharmonicity, the long free paths of sound waves, any electrons' heat and a film's interfaces are left out.", "known_error": "It failed its check, and can read far too low. For 17 films of silicon nitride, silicon and carbon at room temperature, it gave a median 0.7 of the measured value, and 0.4 to 1.0 for eight in ten. It told them apart no better than one constant does. Hydrogenated silicon came out at a third of the measured value, and a bulk diamond-like carbon at under a tenth. Three carbon films read 0.8 to 1.5 at room temperature, and 0.4 to 0.9 at 100 K.", "cautions": ["Some of these results are doubtful; see the notes after them."], "at_300_k_w_per_m_k": 1.16, "along_x_y_and_z_at_300_k_w_per_m_k": [1.24, 1.02, 1.22], "by_temperature_w_per_m_k": {"100 K": 0.47, "150 K": 0.74, "200 K": 0.933, "250 K": 1.07, "300 K": 1.16, "400 K": 1.28, "500 K": 1.34, "600 K": 1.38}, "notes_on_the_results": {"cautions": ["In this cell, halving or doubling the Gaussian changes the value at 100 K by 22%."]}}, "notes_on_the_results": {"remarks": ["1 of the 6 melts ended with crystallites or stacked layers, and is left out."]}, "run_times": ["r²SCAN+rVV10 relaxation, perturbation theory and Allen–Feldman sums in our DFT code (100 atoms): 405 s on 16 vCPUs (AMD EPYC)."]}